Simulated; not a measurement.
{"formula": "La3NiRh8", "space_group": "R-3m", "property": "magnetic ground state among collinear orders", "method": {"name": "r²SCAN", "program": "dft", "known_error": "On metals of V to Ni other than oxides and halides in our tests, it told rightly whether a magnet has a net moment or is an antiferromagnet in 82 of 96, made strong magnets' net moments 14% too large on average, and gave moments to 13 of 22 that have no magnetic order. Its competing phases and elements may have used any of our builds. Put on one zero, their energies agreed within 0.13 meV per atom in nine of ten, but about one magnetic run in fifty ended in another state."}, "notes": ["The moments are spins alone, and a site's is that within a sphere whose radius is about 0.4 of its atom's shortest bond.", "A label such as Rh1 counts that element's sites, in the structure's order.", "Plain r²SCAN's moments in the antiferromagnetic metals that we tested were about right where the measured ones are large, but 1 to 2 μB too high where those are about 2 μB or less. Plain r²SCAN also gives moments, small or large, to many metals that have no magnetic order."], "caution": "Some of these results are doubtful; see the notes after them.", "values": {"magnetic_order": "antiferromagnetic", "kind_of_order_is_decided_in_this_method": true, "net_moment_μB_per_formula_unit": 0.0, "site_moments_μB": {"Ni": [0.51, -0.51], "Rh1": [0.06, -0.06], "Rh2": [0.05, -0.05]}, "list_of_orders": [{"order": "the ground state's order (spins opposed in 2/3 of the Ni–Ni pairs at 5.34 Å and 2/3 at 9.17 Å)", "energy_meV_per_magnetic_atom": -7.6}, {"order": "spins opposed in 2/3 of the Ni–Ni pairs at 5.34 Å and 1/3 at 9.17 Å", "energy_meV_per_magnetic_atom": -4.4}, {"order": "no moments", "energy_meV_per_magnetic_atom": 0}]}, "structure": {"cell": {"a": 5.337, "c": 25.917}, "sites": [["La", "3a", 0, 0, 0], ["La", "6c", 0, 0, 0.1388], ["Ni", "3b", 0, 0, 0.5], ["Rh", "6c", 0, 0, 0.332], ["Rh", "18h", 0.1654, 0.8346, 0.4163]], "relaxed_in": "r²SCAN", "starting_structure": "a calculated one from the Open Quantum Materials Database"}, "ground_state": {"method": "r²SCAN", "program": "dft", "energy_above_hull_meV_per_atom": 31}, "notes_on_the_results": {"notes": ["By their coarse meshes of k-points, the list's energies can be several meV off.", "Spins are opposed in 2/3 of the Ni–Ni pairs at 5.34 Å. The spins form alternating (012) layers, 4.4 Å apart. Only some starts reach its moments, and DFT often gives such a metal moments that the real one lacks, so this one's may not be real.", "This is the lowest state found from seven collinear starts. The list's distances and energies, per Ni, are from rougher runs with fewer k-points, on the structure relaxed from parallel spins. With the two compared states relaxed and with the full k-points, this state lies 5.7 meV per Ni below the state without moments."]}}